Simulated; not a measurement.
{"material": "amorphous B₁O₀.₆N₀.₆ on 4H-SiC", "family": "amorphous insulators on GaN and silicon carbide", "design": {"channel": "4H-SiC", "host": "B", "guest": null, "share": 0.4, "nitrogen": 0.5}, "what": "one cell of amorphous B₁O₀.₆N₀.₆", "formula": "B65N39O39", "method": "Quenched from the melt with the learned potential PET-MAD, which also gave the vibrations, and relaxed with its cell in r²SCAN (our DFT code). The gap with vibrations is from one snapshot, so its difference from the gap at rest is noisy. A gap is at Γ. It passes over one filled level for every 20 anions, and up to as many empty ones that are spread over fewer than ten atoms. The optical permittivity is from r²SCAN in VASP.", "check_against_measurements": {"summary": "Barriers for holes were compared with 18 photoemission values from three groups, mostly of simple oxides on GaN. A change of insulator within one group's values was 0.63 eV off, against 1.03 eV for predicting no change, but among the metal oxides alone it was hardly better than predicting no change. Barriers for electrons failed the same check (1.6 eV off, no better than no change), and oxynitrides, the interface's own dipole and the other properties are unchecked.", "properties": {"barrier for holes": {"bar": "missed, with an error in a change of 0.63 eV, where 0.5 was allowed and predicting no change gives 1.03", "least_change_taken_as_resolved": "0.65 eV"}}, "failed": {"barrier for electrons": "an error in a change of 1.63 eV, against a bar of 0.50 and 1.60 for predicting no change"}}, "known_limit": "Against 12 measured cases on GaN and SiC, ten of this method's conduction edges were within about 0.8 eV, as often high as low. MgO's was about 3 eV too low, and that of an oxide of Al and Ti 1.5 eV too high. So a change in the barrier for electrons between insulators was no better than predicting none.", "caveats": ["By our own rule, a cell is partly crystallised if its cations' strongest Bragg peak is over half a perfect crystal's. Glassy ones have 0.15 to 0.4 of it, and some lie between.", "The hybrid's gaps of these glasses can miss those of real films by about 2 eV either way. Silica's is 9.9 eV against a measured 8.9 (Afanas'ev and Stesmans, 2000), and MgO's barriers on GaN are 2.3 eV for holes and 0.1 for electrons, against a measured 1.2 and 2.8 (Supardan and colleagues, 2019)."], "quench_ps": 13.8, "partly_crystallised": false, "density_g_cm3": 1.747, "optical_permittivity_zz": 2.803, "gap_ev": {"r2scan": 3.84, "hse06": 4.729, "dielectric_dependent_pbe0": 6.446, "dielectric_dependent_pbe0_with_vibrations": 5.707}, "cations": {"B": {"anions_around": 2.877, "median_bond_angstrom": 1.401}}, "largest_force_left_ev_angstrom": 0.048, "structure_from_learned_potential": {"lattice_angstrom": [[12.487, 0.0, 0.0], [0.0, 12.487, 0.0], [0.0, 0.0, 12.487]], "sites_fractional": [["B", 0.0634, 0.8872, 0.6757], ["N", 0.1762, 0.0469, 0.0402], ["N", 0.1315, 0.817, 0.8688], ["N", 0.6834, 0.8567, 0.6937], ["N", 0.9376, 0.8294, 0.9316], ["B", 0.8576, 0.5187, 0.3034], ["O", 0.2691, 0.7507, 0.9817], ["B", 0.3505, 0.7177, 0.6717], ["B", 0.8961, 0.5507, 0.8357], ["N", 0.935, 0.7381, 0.488], ["B", 0.64, 0.1456, 0.077], ["N", 0.4999, 0.5281, 0.7488], ["N", 0.4332, 0.8827, 0.8986], ["B", 0.4635, 0.4043, 0.0058], ["O", 0.426, 0.6833, 0.0623], ["N", 0.3093, 0.7676, 0.7681], ["O", 0.5501, 0.165, 0.1416], ["O", 0.2231, 0.0736, 0.6845], ["B", 0.6686, 0.7573, 0.6849], ["B", 0.1196, 0.2268, 0.3823], ["O", 0.2824, 0.6926, 0.5905], ["B", 0.5302, 0.3271, 0.615], ["B", 0.8682, 0.4382, 0.4659], ["B", 0.2904, 0.633, 0.2428], ["B", 0.4911, 0.1863, 0.7531], ["O", 0.4583, 0.6954, 0.6557], ["O", 0.1327, 0.7286, 0.4853], ["O", 0.2661, 0.3866, 0.5008], ["B", 0.6754, 0.2594, 0.7267], ["N", 0.6471, 0.6486, 0.6841], ["O", 0.3572, 0.9807, 0.0507], ["B", 0.8188, 0.2314, 0.848], ["B", 0.5596, 0.4379, 0.4495], ["O", 0.4033, 0.2777, 0.1876], ["B", 0.0665, 0.9107, 0.2848], ["O", 0.0502, 0.1483, 0.6996], ["B", 0.7217, 0.584, 0.7524], ["N", 0.6723, 0.5433, 0.8501], ["O", 0.7591, 0.7785, 0.0176], ["B", 0.6994, 0.7734, 0.114], ["O", 0.8426, 0.283, 0.9397], ["N", 0.5044, 0.1175, 0.843], ["N", 0.3541, 0.4033, 0.0384], ["B", 0.1009, 0.307, 0.9059], ["B", 0.5092, 0.7511, 0.0822], ["B", 0.3727, 0.82, 0.844], ["N", 0.3312, 0.5771, 0.3235], ["N", 0.7368, 0.2006, 0.0979], ["B", 0.3403, 0.074, 0.2927], ["O", 0.2498, 0.0933, 0.2552], ["O", 0.6588, 0.9951, 0.8289], ["B", 0.1824, 0.7407, 0.5807], ["B", 0.3701, 0.404, 0.5258], ["N", 0.4333, 0.054, 0.335], ["O", 0.8471, 0.566, 0.9318], ["O", 0.5082, 0.4688, 0.9314], ["N", 0.0915, 0.9854, 0.208], ["N", 0.1383, 0.7976, 0.6704], ["B", 0.4195, 0.4512, 0.7253], ["O", 0.7083, 0.506, 0.0411], ["B", 0.335, 0.3157, 0.7086], ["O", 0.1341, 0.8564, 0.065], ["B", 0.85, 0.8068, 0.9774], ["N", 0.2162, 0.3444, 0.1324], ["B", 0.7638, 0.2713, 0.1913], ["N", 0.5971, 0.0533, 0.4635], ["B", 0.8559, 0.8046, 0.4504], ["B", 0.2699, 0.17, 0.6922], ["B", 0.1257, 0.0938, 0.2487], ["B", 0.1758, 0.8076, 0.9757], ["O", 0.7108, 0.2215, 0.8215], ["N", 0.4192, 0.3688, 0.6277], ["N", 0.0896, 0.2144, 0.9641], ["B", 0.7147, 0.3414, 0.5567], ["O", 0.8927, 0.195, 0.7789], ["N", 0.045, 0.8466, 0.3603], ["O", 0.3404, 0.406, 0.7825], ["B", 0.7973, 0.28, 0.0384], ["B", 0.1335, 0.9582, 0.1021], ["O", 0.9907, 0.8902, 0.7567], ["B", 0.6761, 0.9616, 0.7281], ["B", 0.9985, 0.2204, 0.7627], ["B", 0.5992, 0.0644, 0.89], ["N", 0.8363, 0.5666, 0.7346], ["B", 0.7661, 0.4627, 0.125], ["N", 0.2552, 0.6858, 0.1624], ["B", 0.0415, 0.7734, 0.4431], ["O", 0.6082, 0.712, 0.1025], ["B", 0.1918, 0.7905, 0.7733], ["B", 0.905, 0.6258, 0.4576], ["B", 0.6456, 0.0451, 0.5537], ["B", 0.8952, 0.52, 0.6429], ["B", 0.8066, 0.3305, 0.3663], ["N", 0.7999, 0.3476, 0.4843], ["O", 0.5321, 0.3327, 0.0564], ["O", 0.9682, 0.4405, 0.6659], ["B", 0.2073, 0.3033, 0.547], ["N", 0.8838, 0.537, 0.5272], ["B", 0.7414, 0.538, 0.9444], ["O", 0.1055, 0.1817, 0.1642], ["O", 0.9969, 0.5092, 0.8372], ["O", 0.3164, 0.125, 0.9318], ["O", 0.6872, 0.0445, 0.6474], ["N", 0.7539, 0.2623, 0.2997], ["O", 0.891, 0.6145, 0.3483], ["B", 0.1508, 0.2812, 0.1994], ["B", 0.5606, 0.5127, 0.8499], ["B", 0.1204, 0.1505, 0.0425], ["O", 0.6279, 0.0757, 0.9929], ["B", 0.2842, 0.0477, 0.0056], ["B", 0.5319, 0.6242, 0.6917], ["B", 0.0168, 0.8454, 0.8552], ["N", 0.7332, 0.8228, 0.2065], ["B", 0.7546, 0.8408, 0.3047], ["B", 0.3899, 0.5178, 0.3796], ["O", 0.4935, 0.8605, 0.0842], ["N", 0.766, 0.5255, 0.226], ["N", 0.6009, 0.3671, 0.5353], ["B", 0.0076, 0.4227, 0.7683], ["N", 0.2394, 0.272, 0.652], ["B", 0.2373, 0.3848, 0.0221], ["N", 0.0448, 0.3214, 0.8027], ["N", 0.8884, 0.4222, 0.352], ["O", 0.0881, 0.1273, 0.3501], ["N", 0.5637, 0.251, 0.6954], ["O", 0.1336, 0.2474, 0.4898], ["O", 0.175, 0.388, 0.9355], ["N", 0.3706, 0.2004, 0.7534], ["O", 0.7413, 0.3136, 0.6606], ["B", 0.4977, 0.2588, 0.1309], ["N", 0.4415, 0.4532, 0.4516], ["B", 0.3319, 0.342, 0.1347], ["N", 0.7778, 0.8598, 0.4096], ["B", 0.682, 0.5099, 0.2951], ["B", 0.317, 0.7064, 0.0716], ["N", 0.615, 0.4908, 0.3699], ["O", 0.1463, 0.3022, 0.3067], ["N", 0.8116, 0.3599, 0.1205], ["O", 0.0767, 0.9775, 0.6142], ["B", 0.1123, 0.0684, 0.6649], ["B", 0.5161, 0.0546, 0.397], ["B", 0.3927, 0.1405, 0.8605], ["B", 0.4297, 0.9086, 0.0097]]}, "structure_after_r2scan": {"lattice_angstrom": [[12.062, 0.052, -0.036], [0.052, 11.91, -0.748], [-0.036, -0.748, 12.439]], "sites_fractional": [["B", 0.0469, 0.8747, 0.684], ["N", 0.1693, 0.0365, 0.0334], ["N", 0.1392, 0.7992, 0.8686], ["N", 0.7463, 0.8315, 0.6314], ["N", 0.9501, 0.8363, 0.9538], ["B", 0.8588, 0.5274, 0.3215], ["O", 0.2875, 0.7198, 0.9695], ["B", 0.3508, 0.7033, 0.644], ["B", 0.9041, 0.5686, 0.8626], ["N", 0.9213, 0.773, 0.5169], ["B", 0.6449, 0.1244, 0.0511], ["N", 0.4973, 0.5387, 0.7627], ["N", 0.4476, 0.8604, 0.8856], ["B", 0.4653, 0.3967, 0.0026], ["O", 0.4584, 0.6852, 0.0571], ["N", 0.31, 0.7413, 0.751], ["O", 0.549, 0.1434, 0.1134], ["O", 0.2062, 0.0618, 0.65], ["B", 0.7016, 0.739, 0.6613], ["B", 0.0968, 0.255, 0.3818], ["O", 0.2827, 0.6994, 0.5562], ["B", 0.5288, 0.3176, 0.6134], ["B", 0.8733, 0.4485, 0.4786], ["B", 0.3118, 0.6082, 0.2287], ["B", 0.4823, 0.1677, 0.7326], ["O", 0.4619, 0.6715, 0.6303], ["O", 0.1191, 0.7566, 0.4696], ["O", 0.2542, 0.4082, 0.5199], ["B", 0.6737, 0.228, 0.7077], ["N", 0.6522, 0.6512, 0.7006], ["O", 0.3605, 0.9779, 0.0345], ["B", 0.8102, 0.2076, 0.8398], ["B", 0.5626, 0.4378, 0.4661], ["O", 0.405, 0.2715, 0.1766], ["B", 0.0464, 0.9213, 0.2833], ["O", 0.038, 0.1614, 0.6602], ["B", 0.7253, 0.5997, 0.7794], ["N", 0.6715, 0.5642, 0.8725], ["O", 0.7674, 0.82, 0.0539], ["B", 0.7208, 0.8074, 0.1556], ["O", 0.8222, 0.2802, 0.9306], ["N", 0.4964, 0.0932, 0.8136], ["N", 0.3542, 0.4017, 0.0403], ["B", 0.0866, 0.3027, 0.9117], ["B", 0.534, 0.7667, 0.091], ["B", 0.3805, 0.7922, 0.8316], ["N", 0.3421, 0.5477, 0.3072], ["N", 0.7432, 0.1826, 0.0858], ["B", 0.3328, 0.1073, 0.3084], ["O", 0.2426, 0.1094, 0.256], ["O", 0.6528, 0.9532, 0.7824], ["B", 0.177, 0.7493, 0.5618], ["B", 0.3653, 0.4076, 0.5345], ["N", 0.4215, 0.109, 0.3676], ["O", 0.8517, 0.5829, 0.96], ["O", 0.5121, 0.4589, 0.9308], ["N", 0.0835, 0.9848, 0.204], ["N", 0.1336, 0.7903, 0.6669], ["B", 0.4145, 0.455, 0.736], ["O", 0.7056, 0.5167, 0.0569], ["B", 0.3275, 0.314, 0.7079], ["O", 0.1562, 0.8386, 0.0673], ["B", 0.8607, 0.8319, 0.0065], ["N", 0.2129, 0.3511, 0.1364], ["B", 0.7636, 0.2644, 0.1876], ["N", 0.6155, 0.0441, 0.4336], ["B", 0.8231, 0.8407, 0.5334], ["B", 0.2553, 0.1636, 0.6702], ["B", 0.1152, 0.1033, 0.2462], ["B", 0.1922, 0.7839, 0.9711], ["O", 0.7036, 0.1866, 0.8003], ["N", 0.4163, 0.3668, 0.6312], ["N", 0.0776, 0.2077, 0.9626], ["B", 0.7217, 0.3316, 0.5595], ["O", 0.8948, 0.1609, 0.7799], ["N", 0.0097, 0.8726, 0.3622], ["O", 0.3336, 0.4117, 0.7903], ["B", 0.7911, 0.273, 0.0333], ["B", 0.1353, 0.9494, 0.0998], ["O", 0.9864, 0.8833, 0.7759], ["B", 0.6913, 0.9419, 0.6806], ["B", 0.9872, 0.2145, 0.75], ["B", 0.5967, 0.0356, 0.8525], ["N", 0.843, 0.5859, 0.7624], ["B", 0.7605, 0.4689, 0.1383], ["N", 0.2848, 0.663, 0.1501], ["B", 0.0168, 0.8057, 0.4466], ["O", 0.6265, 0.743, 0.1473], ["B", 0.192, 0.7736, 0.765], ["B", 0.9018, 0.6503, 0.4862], ["B", 0.6893, 0.9978, 0.4995], ["B", 0.9022, 0.5373, 0.6627], ["B", 0.8105, 0.3319, 0.369], ["N", 0.8089, 0.3511, 0.4908], ["O", 0.5342, 0.3175, 0.0431], ["O", 0.9754, 0.4509, 0.6767], ["B", 0.1883, 0.3228, 0.5531], ["N", 0.8859, 0.5573, 0.5498], ["B", 0.7422, 0.5538, 0.9667], ["O", 0.0928, 0.1871, 0.161], ["O", 0.0078, 0.523, 0.8577], ["O", 0.3033, 0.1025, 0.9076], ["O", 0.6808, 0.0214, 0.6134], ["N", 0.7532, 0.2598, 0.2959], ["O", 0.8926, 0.6295, 0.3753], ["B", 0.1422, 0.293, 0.2012], ["B", 0.559, 0.5225, 0.863], ["B", 0.1089, 0.1455, 0.0394], ["O", 0.6363, 0.0535, 0.9544], ["B", 0.2784, 0.0357, 0.9895], ["B", 0.5328, 0.6215, 0.6957], ["B", 0.0231, 0.8404, 0.8687], ["N", 0.7689, 0.8554, 0.2507], ["B", 0.7848, 0.8872, 0.3503], ["B", 0.393, 0.5014, 0.3791], ["O", 0.5172, 0.8762, 0.0725], ["N", 0.7615, 0.5345, 0.247], ["N", 0.6049, 0.3641, 0.5444], ["B", 0.0092, 0.4288, 0.7797], ["N", 0.2291, 0.2729, 0.6447], ["B", 0.2329, 0.3871, 0.0283], ["N", 0.028, 0.3197, 0.8088], ["N", 0.8923, 0.4284, 0.3623], ["O", 0.068, 0.1474, 0.3455], ["N", 0.5578, 0.2311, 0.6789], ["O", 0.1011, 0.2854, 0.4913], ["O", 0.1665, 0.3873, 0.9426], ["N", 0.3593, 0.1899, 0.7396], ["O", 0.7476, 0.2834, 0.6524], ["B", 0.4981, 0.2441, 0.1134], ["N", 0.4396, 0.4461, 0.4595], ["B", 0.3319, 0.3418, 0.133], ["N", 0.7791, 0.9172, 0.4629], ["B", 0.6789, 0.5208, 0.319], ["B", 0.3429, 0.6896, 0.0612], ["N", 0.6213, 0.5026, 0.4013], ["O", 0.1339, 0.3255, 0.3097], ["N", 0.8028, 0.3588, 0.1237], ["O", 0.0371, 0.9608, 0.6194], ["B", 0.0901, 0.0609, 0.6411], ["B", 0.5216, 0.0766, 0.3984], ["B", 0.3819, 0.1203, 0.8379], ["B", 0.4442, 0.9055, 0.9963]]}, "run_times": ["r²SCAN and HSE06 on the channel's crystal in our DFT code (8 atoms): 8 s on 16 vCPUs (Intel Xeon).", "melt, quench and vibrations of the glass with PET-MAD, 6 runs (143 atoms): 3,389 to 4,560 s each on 4 vCPUs (AMD EPYC).", "r²SCAN relaxation of the glass in our DFT code, 6 runs (143 atoms): 222 to 706 s each on 16 vCPUs (AMD EPYC).", "levels of the glass in our DFT code, once with HSE06 and twice with dielectric-dependent PBE0, 6 runs (143 atoms): 237 to 457 s each on 16 vCPUs (AMD EPYC, Intel Xeon).", "melt and quench of the insulator on the channel with PET-MAD, 10 runs (314 atoms): 1,373 to 3,285 s each on 16 vCPUs (AMD EPYC).", "r²SCAN relaxation of the stack in our DFT code, 10 runs (410 atoms): 186 to 609 s each on 16 vCPUs (Intel Xeon)."]}